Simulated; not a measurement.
{"formula": "Y2Ru2In", "space_group": "P4/mbm", "property": "optical response and colour of a metal", "method": {"name": "r²SCAN", "program": "dft", "known_error": "In our tests on 21 metals, its reflectance near 633 nm missed the measured one by 4 percentage points in the median, but by 19 to 28 in copper, TiN and AuAl₂, and in an earlier test by 38 in VN."}, "notes": ["The spectrum is that of independent particles, without local fields or spin–orbit coupling. The free electrons' damping isn't calculated, but taken as 0.1 eV. The transitions between bands are smeared by 0.1 eV, and their lifetimes, which would smooth peaks and dips, are left out.", "A reflectance is a flat surface's at normal incidence, and the colour is that of its mirror reflection in daylight. They and ε are means over polarisations. The film is free-standing and has that mean ε, and the sunlight is AM1.5G. The sphere is far smaller than the wavelength, and a value for a range is a mean over photon energy. The dip is the lowest clear local minimum from 390 to 750 nm, and its place is only rough.", "The lowest plasmon is taken as the first energy at which ε₁ rises through zero with an ε₂ under 2, or under 5 if that zero is sharp. The strongest peak of energy loss can lie far higher. Over 8 eV ε₁ often grazes zero, so the plasmon can be many eV wide, and another zero could have counted. Its energy hasn't been tested against measurement."], "values": {"unscreened_plasma_energy_of_free_electrons_eV": 3.02, "least_unscreened_plasma_energy_over_polarisations_eV": 2.63, "polarisation_of_plasmon_and_onset": "along c", "lowest_plasmon_eV": 13.44, "interband_onset_eV": null, "reflectance_percent": {"450 nm": 56, "550 nm": 57, "633 nm": 58, "650 nm": 59}, "permittivity_at_633_nm": {"ε1": 1.4, "ε2": 27}, "dip_in_reflectance": {"wavelength_nm": 480, "reflectance_percent": 55}, "interband_ε2": {"0.5 eV": 31, "0.75 eV": 40, "1 eV": 33, "1.25 eV": 27, "1.5 eV": 36, "2 eV": 27, "3 eV": 19, "5 eV": 5.9}, "colour_CIELAB": {"L*": 80, "a*": 1, "b*": 1, "C*": 2}, "sunlight_absorbed_by_an_opaque_piece_percent": 42, "daylight_through_a_10_nm_film_percent": 18, "width_of_hyperbolic_range_eV": 0.0, "absorption_of_a_small_sphere_in_water_um2_per_um3": {"400 to 700 nm": 12, "700 to 1350 nm": 3.8}, "mean_interband_ε2_from_800_to_2500_nm": 34}, "structure": {"cell": {"a": 7.061, "c": 4.257}, "sites": [["Y", "4g", 0.1783, 0.6783, 0], ["Ru", "4h", 0.3766, 0.8766, 0.5], ["In", "2b", 0, 0, 0.5]], "relaxed_in": "r²SCAN", "starting_structure": "a calculated one from the Alexandria database"}, "ground_state": {"method": "r²SCAN", "program": "dft", "energy_above_hull_meV_per_atom": 58, "magnetic_order": "none"}, "notes_on_the_results": {"notes": ["The free electrons' plasma energy is 3.02 eV (2.6 across c and 3.7 along c). The plasmon is given for light polarised along c, where the crystal conducts best. That polarisation's ε₁ first rises through zero at 0.54 eV, but with an ε₂ of 30 that is too damped to count as a plasmon. The lowest zero that is sharp, or has little loss, is the plasmon at 13.44 eV.", "Up to 8 eV, the mean ε₂ of the transitions between bands has local peaks of 40 at 0.8 eV, 36 at 1.5 eV and 5.3 at 6.5 eV. For light polarised along c, the ε₂ of the transitions between bands is already over 1 at 0.3 eV, the lowest energy that is looked at, so no onset is given. A clear window, in which it stays under 1 just above the plasmon, is looked for only where the plasmon lies under 5 eV.", "At 633 nm, by axis, ε is 4.3 + 30i across c and −4.4 + 22i along c.", "The absorption of a small sphere of it in water has no strong, clear peak between 0.5 and 5 eV, but rises to 89 μm² per μm³ by 5 eV. The sphere's plasmon needs ε₁ near −3.5 and a small ε₂.", "From 1.54 eV to 2.14 eV, ε₁ is negative for one polarisation and positive for another, and that is the widest of several such stretches. But to count as hyperbolic it has to be larger in size than ε₂ in both, and no such range is 0.05 eV wide. Within that stretch it comes nearest at 1.76 eV, where ε is 8.9 + 30i across c and −7.6 + 28i along c."]}, "run_times": {"this_property": ["r²SCAN single point with independent-particle optics (10 atoms, 252 k-points, 63-point k-mesh for the optics, 171 bands, k·p interpolation between the k-points): 96 s on 4 vCPUs (Intel Xeon)."]}}